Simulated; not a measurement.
{"formula": "Ta4AlC3", "space_group": "P6_3/mmc", "property": "plasma frequency and Fermi velocity", "method": {"name": "r²SCAN", "program": "The DFT code and BoltzTraP2 26.3.1", "known_error": "In our tests on 28 metals, its plasma frequencies missed the measured ones by 13% in the median and were mostly too high, most of all in the magnets Fe and FeSn, at 1.7 and 2.6 times the measured."}, "notes": ["BoltzTraP2 interpolated the bands from 644 irreducible k-points. The sums over the Fermi surface are at 300 K, without spin–orbit coupling. The plasma frequency is Drude's, unscreened. All electrons are taken to have one mean free path λ, which isn't calculated. Correlations that make electrons heavier are left out."], "caution": "The crystal's structure or ground state is in some doubt; see the notes after the results.", "values": {"plasma_frequency_eV": 3.56, "rms_fermi_velocity_1e5_m_per_s": 4.2, "resistivity_times_mean_free_path_1e-16_ohm_m2": 17.6, "lowest_plasma_frequency_eV": 3.19, "highest_plasma_frequency_eV": 3.73, "resistivity_times_mean_free_path_along_best_axis_1e-16_ohm_m2": 16.0, "resistivity_times_mean_free_path_along_worst_axis_1e-16_ohm_m2": 21.8}, "structure": {"cell": {"a": 3.125, "c": 24.168}, "sites": [["Ta", "4e", 0, 0, 0.1574], ["Ta", "4f", "1/3", "2/3", 0.0553], ["Al", "2c", "1/3", "2/3", 0.25], ["C", "2a", 0, 0, 0], ["C", "4f", "1/3", "2/3", 0.6079]], "relaxed_in": "r²SCAN", "starting_structure": "a measured one from the Crystallography Open Database"}, "ground_state": {"method": "r²SCAN", "program": "dft", "energy_above_hull_meV_per_atom": 4, "magnetic_order": "none"}, "notes_on_the_results": {"notes": ["The plasma frequency is 3.73 eV in the ab plane and 3.19 along c, with a root mean square of 3.56.", "The resistivity times λ is 16.0 × 10⁻¹⁶ Ω m² in the ab plane and 21.8 along c, with a harmonic mean of 17.6.", "The remaining notes are on the crystal's structure and ground state.", "Learned potentials relaxed some other structures of this formula and put them higher, and DFT didn't calculate them, so one may still be lower."]}, "run_times": {"this_property": ["r²SCAN single point with band energies, 7 runs (16 atoms, 338 k-points): from 5 s (bands at 54 k-points) to 40 s (bands at 320 k-points) on 16 vCPUs, summing to 1.9 min.", "BoltzTraP2, band interpolation and Boltzmann transport, 4 runs (16 atoms, 6 bands): from 4 s (54 irreducible k-points) to 8 s (644 irreducible k-points) on 4 vCPUs (AMD EPYC), summing to 21 s.", "Together these used 32 vCPU-minutes."]}}